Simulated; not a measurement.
{"formula": "Sr2Nb2O7", "space_group": "Cmcm", "property": "core-level shift in X-ray photoemission", "of": {"line": "Nb 3d", "reference": "niobium, in space group 229"}, "method": {"name": "r²SCAN without spin–orbit coupling, with a core electron taken out of one atom in a supercell of 132 atoms, and the valence electrons relaxed (ΔSCF). Our own script subtracts the reference crystal's result", "program": "VASP 6.6.1, with our DFT code and pydefect 0.10.1 for a charged supercell's images", "known_error": "In our tests on 16 lines of oxides with a gap, 11 shifts were 0.4 to 1.5 eV above the measured ones, by 1.1 on average, and the others, which were Ti's and those of the narrow-gap Bi₂O₂Se, were up to 0.8 below them."}, "notes": ["The hole leaves the supercell charged. The screening part includes a correction of +0.36 eV for its periodic images, with the electrons' permittivity of 4.2 to 4.7 that our DFT code gives in r²SCAN.", "Counted from the valence band's top, as the known error's measurements of such crystals are too, a shift tells as much of that top as of the atom's charge. Counted from the Fermi level, as most spectra are, the line would lie higher by up to that top's real distance from the conduction band. The top is r²SCAN's, whose error differs between kinds of state, so a small shift between two crystals with unlike tops may be the functional's.", "The sites of Nb are numbered as the structure lists them, and a value without a site is the mean over its atoms.", "A positive shift is a higher binding energy than the reference's. The initial-state part is from the level's depth in the ground state, and the screening part is positive where the hole is screened less well than in the reference. Satellites, vibrations and surfaces are left out.", "The level's depth is from the crystal's own cell, and the screening part from two runs of the supercell with the same settings, with the hole and without. There the hole's atom is a species of its own, and the others may have softer PAW files.", "The reference was calculated at its measured structure.", "The remaining notes are on the crystal's structure and ground state.", "The gap in r²SCAN is typically 20 to 30% too narrow, by our tests."], "structure": {"cell": {"a": 3.968, "b": 27.192, "c": 5.706}, "sites": [["Sr", "4c", 0, 0.2881, 0.25], ["Sr", "4c", 0, 0.5528, 0.25], ["Nb", "4c", 0, 0.1608, 0.25], ["Nb", "4c", 0, 0.9444, 0.25], ["O", "4a", 0, 0, 0], ["O", "4c", 0, 0.4528, 0.25], ["O", "4c", 0, 0.6504, 0.25], ["O", "8f", 0, 0.0997, 0.0071], ["O", "8f", 0, 0.2072, 0.0117]], "relaxed_in": "r²SCAN", "starting_structure": "a guess, made by putting other elements into another crystal's structure, and relaxing or resizing it with learned potentials"}, "values": {"binding_energy_from_the_valence_band_top_eV": 204.85, "binding_energy_shift_eV": 2.55, "initial_state_part_eV": 0.69, "screening_part_eV": 1.86, "binding_energy_from_the_valence_band_top_by_site_eV": {"Nb1": 204.85, "Nb2": 204.84}, "binding_energy_shift_by_site_eV": {"Nb1": 2.55, "Nb2": 2.54}, "initial_state_part_by_site_eV": {"Nb1": 0.62, "Nb2": 0.76}, "screening_part_by_site_eV": {"Nb1": 1.94, "Nb2": 1.78}, "counted_from": "the valence band's top", "reference_counted_from": "the Fermi level"}, "ground_state": {"method": "r²SCAN", "program": "our DFT code", "energy_above_hull_meV_per_atom": 6, "magnetic_order": "none"}, "notes_on_the_results": {"notes": ["The remaining notes are on the crystal's structure and ground state.", "The crystal lies 6 meV per atom above another structure of this formula, in space group Pna2_1."]}, "run_times": {"this_property": ["Our DFT code, r²SCAN DFPT permittivity and Born charges with their ground state (22 atoms, 80 k-points, further k-points of its own for the field's response): 28 s on 16 vCPUs (AMD EPYC).", "pydefect, image-charge correction: 2 s on 4 vCPUs (AMD EPYC).", "Its runs, timed or not, include those on its reference."]}}